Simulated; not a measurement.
{"reaction": "ReCp(CO)2(PEt3) → ReCp(CO)2 + PEt3", "what": "Loss of PEt3 from dicarbonyl(cyclopentadienyl)(triethylphosphine)rhenium as a neutral molecule, in the gas", "ligands": {"Cp": "cyclopentadienyl", "CO": "carbonyl", "PEt3": "triethylphosphine"}, "about": "Each species is calculated as one uncharged molecule in vacuum, in its lowest form found, whatever its form in a real solid, liquid or vapour. Molecules are chosen to fill series, and some have never been made.", "series": ["Loss of L from ReCp(CO)2L as a neutral molecule, in the gas"], "method": {"program": "The DFT code, in Gaussian basis sets, with all electrons and scalar relativity (X2C).", "structures": "Shapes, conformers and spins were searched with the learned potential OrbMol-v2. The lowest few of each spin were then relaxed in PBE0-D3(BJ), which also gave the harmonic vibrations. That used x2c-TZVPPall on C and H, and the energies' basis on other atoms.", "energies": "Single points on those structures, each with a search for lower electronic states, in x2c-TZVPPall (quadruple zeta from K on) with added diffuse functions, and with no counterpoise correction. Open shells are unrestricted, and so is a singlet where that lowers it. Each species has the spin that is lowest in ωB97M-V, which is the main method. ωB97M(2) is a double hybrid. Its second-order term can fail badly for a partly filled d shell, above all in the first row.", "CCSD(T)": "On restricted Hartree–Fock orbitals, in x2c-TZVPPall, plus MP2's change on going to x2c-QZVPPall with added diffuse functions. Hf to Hg instead have cc-pwCVTZ-PP and cc-pwCVQZ-PP, with core potentials. The valence is correlated, with any shells just under it, and the rest is frozen. It isn't extrapolated to a complete basis.", "thermal_terms": "An ideal gas at 1 bar, of rigid rotors with PBE0-D3(BJ)'s unscaled harmonic vibrations. The entropy of modes under about 100 cm⁻¹ is damped by Grimme's formula. Only one conformer counts, so entropies and free energies of floppy molecules are rough. All the methods share these terms, and the spin–orbit shift.", "charges_and_bond_orders": "Intrinsic charges and spin populations come from the DFT code's own form of intrinsic atomic orbitals, and bond orders are Wiberg–Mayer indices in similar orbitals.", "spin_orbit_coupling": "Its shift is that of self-consistent two-component PBE0, in a triple-zeta basis with spin–orbit core potentials on heavy atoms. A light degenerate radical has its first-order lowering instead, and a free F, Cl or Br atom has its hydride's shift plus that lowering (an atom's from the DFT code's built-in PBE atom)."}, "check_against_measurements": "This reaction counts as unchecked, as the check had too few cases like it. On 25 measured binding enthalpies of neutral ligands (mostly CO on transition metals, and amines and ethers on group 13), ωB97M-V is off by a mean of 13 kJ/mol (12%), and misses the marks that were set beforehand.", "check_of_the_search": "Of 139 random reactions that were searched again, with 2.5 times the effort and other random starts, 0 of 263 species and 2 of 32 saddles came out over 4 kJ/mol lower. The largest fall in a barrier was 41 kJ/mol (13%). The reaction enthalpies moved by a mean of 0.1 kJ/mol (0.04%). That leaves out 1 whose repeat hadn't ended.", "products_less_reactants": {"enthalpy_at_298_K_kJ_per_mol": {"ωB97M-V": 300.5, "PBE0-D3(BJ)": 311.3, "r²SCAN-D4": 304.0, "ωB97M(2)": 317.6, "CCSD(T)": 305.3}, "agreement": "The 5 values agree on its sign. They span 17 kJ/mol, or 6% of ωB97M-V's.", "its_parts_kJ_per_mol": {"ωB97M-V electronic energy": 313.3, "spin–orbit shift": -4.5, "PBE0-D3(BJ) zero-point energy": -8.2, "heating to 298 K": 0.0}, "PBE0-D3(BJ)_entropy_at_298_K_J_per_mol_K": 202, "ωB97M-V_Gibbs_energy_at_1_bar_kJ_per_mol": {"298 K": 240, "500 K": 198, "700 K": 155}, "D3(BJ)_dispersion's_part_of_PBE0's_value_kJ_per_mol": 42.8}, "the_broken_bond_in_PBE0-D3(BJ)": {"ligand": "PEt3", "distances_Å": {"Re–P": 2.323}, "bond_order": 0.73, "relaxed_force_constant_N_per_m": 231, "ligand's_intrinsic_charge_e": 0.37, "ligand's_Bader_charge_e": 0.22, "electronic_energy_to_part_the_unrelaxed_fragments_kJ_per_mol": 338, "their_relaxation_afterwards_kJ_per_mol": {"the rest": -11, "the ligand": -3}}, "ceilings_on_the_rate": {"method": "A rough ceiling, as no path was searched: the equilibrium constant, times the rate at which the two products would rejoin if every collision of hard spheres 5 Å across did so, and at most kT/h. A barrier to rejoining, a change of spin or the need to line up makes the real rate lower, perhaps by powers of ten. It's the forward rate alone, in the high-pressure limit, so a small molecule at a reactor's pressure can be far slower, and a surface far faster. The rates aren't checked against measurements, and an error of 10 kJ/mol changes one 8-fold at 300 °C. The methods share their entropies, whose error can be tenfold too, and isn't in the spread.", "200 °C": {"log10_of_the_rate_per_s": {"ωB97M-V": -12.8, "PBE0-D3(BJ)": -14.0, "r²SCAN-D4": -13.2, "ωB97M(2)": -14.7, "CCSD(T)": -13.3}, "spread_across_methods_in_powers_of_ten": 1.9, "in_ωB97M-V": {"set_by": "the products' parting", "ΔH_kJ_per_mol": 298, "log10_of_the_prefactor_of_exp(−ΔH/RT)_per_s": 20.1}}, "300 °C": {"log10_of_the_rate_per_s": {"ωB97M-V": -7.0, "PBE0-D3(BJ)": -8.0, "r²SCAN-D4": -7.3, "ωB97M(2)": -8.6, "CCSD(T)": -7.5}, "spread_across_methods_in_powers_of_ten": 1.6, "in_ωB97M-V": {"set_by": "the products' parting", "ΔH_kJ_per_mol": 297, "log10_of_the_prefactor_of_exp(−ΔH/RT)_per_s": 20.0}}, "400 °C": {"log10_of_the_rate_per_s": {"ωB97M-V": -3.0, "PBE0-D3(BJ)": -3.8, "r²SCAN-D4": -3.2, "ωB97M(2)": -4.3, "CCSD(T)": -3.3}, "spread_across_methods_in_powers_of_ten": 1.3, "in_ωB97M-V": {"set_by": "the products' parting", "ΔH_kJ_per_mol": 295, "log10_of_the_prefactor_of_exp(−ΔH/RT)_per_s": 20.0}}}, "species": [{"species": "ReCp(CO)2(PEt3)", "name": "dicarbonyl(cyclopentadienyl)(triethylphosphine)rhenium", "formula": "C13H20O2PRe", "spin": "singlet", "spins_tried": ["singlet", "triplet", "quintet"], "starts_relaxed": {"by the learned potential": 58, "by DFT, until clearly higher": 6}, "in_PBE0-D3(BJ)": {"bonds_to_the_centre": [{"ligand": "Cp", "count": 1, "binds": "by 5 of its 5 possible donor atoms", "distances_Å": {"Re–C": [2.277, 2.282, 2.305, 2.308, 2.31]}, "sum_of_those_bonds'_orders": 1.25, "ligand's_intrinsic_charge_e": -0.35}, {"ligand": "CO", "count": 2, "distances_Å": {"Re–C": 1.887}, "bond_order": 1.27, "relaxed_force_constant_N_per_m": 426, "ligand's_intrinsic_charge_e": -0.21}, {"ligand": "PEt3", "count": 1, "distances_Å": {"Re–P": 2.323}, "bond_order": 0.73, "relaxed_force_constant_N_per_m": 231, "ligand's_intrinsic_charge_e": 0.37}], "angles_degrees": {"C–Re–C": [89], "C–Re–Cp": [127], "C–Re–P": [89], "Cp–Re–P": [124]}, "centre's_charge_e": {"intrinsic": 0.4, "Bader": 1.01}, "dipole_moment_D": 4.96, "highest_filled_level_eV": -5.78, "orbital_gap_eV": 5.37, "zero_point_energy_kJ_per_mol": 797.7, "entropy_at_298_K_J_per_mol_K": 606, "strongest_harmonic_infrared_bands_[cm⁻¹,km/mol]": [[768, 76], [1978, 1076], [2035, 860], [3053, 105], [3124, 60]], "atoms_Å": "Re 0.000 0.000 0.000; C 0.872 -1.193 1.733; C -0.543 -1.165 1.916; C -1.127 -1.840 0.811; C -0.092 -2.308 -0.036; C 1.151 -1.897 0.534; H 1.604 -0.772 2.402; H -1.071 -0.733 2.751; H -2.183 -2.000 0.658; H -0.220 -2.882 -0.940; H 2.131 -2.105 0.136; C 0.537 1.698 0.623; O 0.880 2.720 1.048; C 0.849 0.372 -1.644; O 1.391 0.556 -2.652; C -2.820 2.314 1.495; C -3.242 1.325 0.422; P -1.940 0.975 -0.825; C -2.907 -0.030 -2.021; C -2.157 -0.357 -3.301; C -1.715 2.576 -1.686; C -2.960 3.249 -2.236; H -1.923 1.971 2.012; H -2.596 3.294 1.071; H -3.612 2.446 2.234; H -3.492 0.359 0.872; H -4.141 1.670 -0.098; H -3.843 0.492 -2.237; H -3.175 -0.949 -1.492; H -2.763 -0.988 -3.954; H -1.226 -0.881 -3.087; H -1.902 0.546 -3.859; H -1.202 3.225 -0.972; H -0.989 2.384 -2.479; H -3.682 3.476 -1.450; H -2.700 4.192 -2.720; H -3.462 2.630 -2.982"}}, {"species": "ReCp(CO)2", "name": "dicarbonyl(cyclopentadienyl)rhenium", "formula": "C7H5O2Re", "spin": "singlet", "spins_tried": ["singlet", "triplet", "quintet"], "electronic_energies_of_other_low_spins_over_this_one_kJ_per_mol": {"triplet": {"ωB97M-V": 24.9, "PBE0-D3(BJ)": 25.3, "r²SCAN-D4": 21.1, "ωB97M(2)": 41.5}}, "starts_relaxed": {"by the learned potential": 58, "by DFT, until clearly higher": 3}, "in_PBE0-D3(BJ)": {"bonds_to_the_centre": [{"ligand": "Cp", "count": 1, "binds": "by 5 of its 5 possible donor atoms", "distances_Å": {"Re–C": [2.175, 2.175, 2.283, 2.284, 2.301]}, "sum_of_those_bonds'_orders": 1.75, "ligand's_intrinsic_charge_e": -0.24}, {"ligand": "CO", "count": 2, "distances_Å": {"Re–C": 1.898}, "bond_order": 1.25, "relaxed_force_constant_N_per_m": 385, "ligand's_intrinsic_charge_e": -0.16}], "angles_degrees": {"C–Re–C": [91], "C–Re–Cp": [124]}, "centre's_charge_e": {"intrinsic": 0.55, "Bader": 1.07}, "dipole_moment_D": 4.25, "highest_filled_level_eV": -6.11, "orbital_gap_eV": 3.31, "zero_point_energy_kJ_per_mol": 267.4, "entropy_at_298_K_J_per_mol_K": 398, "strongest_harmonic_infrared_bands_[cm⁻¹,km/mol]": [[532, 24], [623, 38], [818, 29], [2007, 1352], [2065, 1058]], "atoms_Å": "Re 0.000 0.000 0.000; C 1.461 1.336 -0.900; C 1.381 1.757 0.468; C 1.803 0.665 1.265; C 2.205 -0.408 0.432; C 1.969 -0.001 -0.923; H 1.239 1.939 -1.766; H 1.062 2.723 0.824; H 1.810 0.649 2.345; H 2.612 -1.351 0.756; H 2.194 -0.573 -1.808; C -1.444 0.913 -0.826; O -2.233 1.532 -1.396; C -0.480 -1.622 -0.862; O -0.664 -2.595 -1.454"}}, {"species": "PEt3", "name": "triethylphosphine", "formula": "C6H15P", "smiles": "CCP(CC)CC", "spin": "singlet"}], "run_times": ["search over shapes, conformers and spins, with the learned potential OrbMol-v2, 3 runs (15 to 37 atoms): 41 to 647 s each on 4 vCPUs (AMD EPYC).", "PBE0-D3(BJ) relaxations and vibrations, in the DFT code (37 atoms): 2,881 s on 16 vCPUs (AMD EPYC).", "single points in four functionals, with PBE0's charges and bond orders, in the DFT code (37 atoms): 549 s on 16 vCPUs (AMD EPYC).", "PBE0-D3(BJ) relaxations and vibrations, in the DFT code, 2 runs (15 to 22 atoms): 71 to 1,970 s each on 8 vCPUs (AMD EPYC).", "single points in four functionals, with PBE0's charges and bond orders, in the DFT code, 3 runs (15 to 22 atoms): 69 to 714 s each on 8 vCPUs (AMD EPYC).", "PBE0 single points without and with spin–orbit coupling, in the DFT code (37 atoms): 56 s on 16 vCPUs (AMD EPYC).", "CCSD(T) in a triple-zeta basis, and MP2 in a quadruple-zeta one, in the DFT code (37 atoms): 198 s on one H200.", "PBE0 single points without and with spin–orbit coupling, in the DFT code, 2 runs (15 to 22 atoms): 8 to 28 s each on 8 vCPUs (AMD EPYC).", "CCSD(T) in a triple-zeta basis, and MP2 in a quadruple-zeta one, in the DFT code (15 atoms): 425 s on 32 vCPUs (AMD EPYC).", "CCSD(T) in a triple-zeta basis, and MP2 in a quadruple-zeta one, in the DFT code (22 atoms): 247 s on 16 vCPUs (AMD EPYC).", "PBE0-D3(BJ) single points of the two unrelaxed fragments, in the DFT code (15 atoms): 47 s on 16 vCPUs (AMD EPYC)."]}